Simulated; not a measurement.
{"material": "amorphous SiO₂/largely crystalline HfO₂ with an oxide layer of 50% C and 50% Dy", "family": "dipole layers between amorphous silica and largely crystalline hafnia", "design": {"dopant": "Dy", "codopant": "C", "share": 50}, "added_cations_1e14_per_cm2": {"C": 3.63, "Dy": 3.63}, "method": "Learned potentials made this structure. NEP89 quenched the two films, and PET-MAD relaxed them, and then, with every mass set to 25 u, melted the middle of the stack at 5000 K, held it at 3200 K for 4.5 ps, cooled it to 1400 K in 9 ps and then to 100 K, and relaxed it. r²SCAN in our DFT code at 500 eV (PAW, Γ point, dipole correction) then relaxed it for up to 12 steps, towards 0.12 eV/Å. Atoms tagged 0 stayed where the potentials put them, and those tagged 2 moved as one body. The undoped stacks' and crystalline oxides' values were calculated beforehand in our DFT code, with the same PAW files. A threshold shift is the vacuum step of a blank, which is the same stack with a layer of HfO₂, less this stack's. The learned potential is poor for open 4f shells, so it melted Y in place of Dy, and only the DFT relaxation tells the two apart. There Dy is trivalent, with its 4f electrons held in the core, so their levels are left out of the gap. In trials with C alone, no chain of bonds joined the silica to the hafnia in 12 of 16 cells. The shift of such a cell is that of two separate faces with the oxide between them, and not of a bonded gate stack. About half of the carbon was free CO₂.", "check_against_measurements": "This method missed its check: for six elements, differences between mean shifts were 0.32 V off, where 0.25 was allowed and predicting no change gives 0.44. That supports a large change's direction, and not its size. The other quantities are unchecked. No measured shift was compared for C. Measured with Dy alone, in other stacks: about −0.25 V from a 1 nm cap, of which an unknown share reached the interface (Van Elshocht et al., Journal of Vacuum Science and Technology B 27, 209, 2009).", "limits": "There is no silicon channel, gate metal or fixed charge, and the layer was put at the interface by hand. The potentials have no explicit long-range electrostatics. PET-MAD's energies favour large dipoles more than r²SCAN's do, so it probably exaggerates differences between layers. The slab's free faces can set its gap. The melt's height is fixed by an assumed volume for each oxide, which the added thickness mostly repeats.", "note": "This is one small glass. Its step scatters from glass to glass by 0.6 to 1.2 V, depending on the layer, so only the mean of many is a prediction. A state's shares are as our DFT code divides it among the atoms, and another division would give other shares.", "caution": "Some of these results are doubtful; see the notes after them.", "zero_of_the_shifts": "The blank only adds HfO₂ to HfO₂, which should shift nothing, yet its vacuum step lies 0.26 ± 0.05 V from that of the stack with no layer, for an unknown cause. So the zero of these shifts is unsure by about that much, and those from the blank were mostly more negative than the measured ones.", "threshold_shift_of_all_cells_V": {"mean": -0.302, "standard_error": 0.087, "cells": 124, "mean_from_the_stack_with_no_layer": -0.033}, "r2SCAN": {"vacuum_step_hafnia_less_silica_eV": -0.335, "slab_gap_eV": 3.855, "highest_filled_state_shares": {"O": 0.9, "Si": 0.0, "Hf": 0.08, "C": 0.0, "Dy": 0.02}, "lowest_empty_state_shares": {"O": 0.67, "Si": 0.21, "Hf": 0.07, "C": 0.01, "Dy": 0.03}, "threshold_shift_V": -1.08, "largest_force_left_eV_per_angstrom": 0.108, "dopants": {"C": {"effective_coordination_number": 2.7, "oxygen_bond_angstrom": 1.25, "share_of_its_oxygens_on_Si": 0.09, "share_of_its_oxygens_on_Hf": 0.36}, "Dy": {"effective_coordination_number": 5.06, "oxygen_bond_angstrom": 2.245, "share_of_its_oxygens_on_Si": 0.17, "share_of_its_oxygens_on_Hf": 0.5}}, "Si_O_Si_bridges": 45, "oxygens_on_one_Si": 6, "O_O_bonds": 0}, "structure_from_the_learned_potentials": {"cell_angstrom": [10.5, 10.5, 30.0], "elements": "O O O O O Si Si O Si Si Si O Si Si O O O Si O Si Si O O Si Si Si O O O O O Si O O O O O O O O Si O O O Si O O O O O O O O Si O O O Si Si O Si Si Si O Si O Si O O O O O Hf O O O Hf O Hf O O O O O O O Hf O O O Hf Hf O O O O Hf O O O O O O Hf Hf O Hf O Hf O O Hf O O Hf Hf O O Hf O Hf O Hf O Hf O Hf O O Hf O Hf O O Hf O O O O O O O Hf Hf C O Dy O O O Dy O O O Dy O O O O O C O C C O Dy", "tags": "1010110000001111001011010011000100110011101000010101110010110100101101102112222212121122122122212121111111122221112221122112111222121212212112111111111111111111111111", "positions_angstrom": [[8.956, 7.461, 11.583], [6.463, 9.793, 5.373], [8.014, 5.286, 12.458], [7.145, 3.904, 5.754], [5.642, 4.194, 12.016], [9.436, 0.904, 9.184], [5.062, 9.721, 6.211], [4.737, 3.018, 6.297], [2.286, 0.317, 6.291], [1.471, 7.931, 7.56], [6.609, 5.971, 8.646], [3.157, 4.156, 8.027], [1.866, 5.463, 12.147], [9.299, 5.89, 11.568], [1.398, 8.325, 9.159], [2.24, 4.614, 13.435], [5.326, 6.929, 8.272], [5.747, 4.28, 6.489], [2.391, 6.973, 12.58], [3.699, 2.698, 7.487], [1.415, 9.71, 10.041], [4.448, 1.787, 11.321], [3.79, 0.089, 5.655], [5.305, 2.609, 12.472], [8.681, 3.822, 6.322], [6.807, 9.943, 8.64], [10.451, 10.397, 9.95], [2.729, 0.189, 9.783], [4.597, 8.189, 6.101], [6.177, 4.528, 8.04], [0.676, 4.201, 8.666], [3.542, 1.605, 9.992], [8.748, 3.639, 7.942], [8.982, 10.395, 5.434], [0.231, 5.62, 12.279], [6.77, 5.727, 10.186], [1.889, 9.407, 7.002], [8.011, 6.479, 7.926], [9.654, 2.349, 9.902], [7.814, 0.581, 9.27], [2.142, 4.126, 9.338], [4.516, 2.015, 8.706], [4.57, 2.688, 13.867], [9.978, 0.842, 7.65], [9.97, 1.032, 6.034], [5.452, 10.163, 7.75], [8.366, 7.775, 5.611], [2.336, 2.692, 10.056], [2.732, 6.909, 7.307], [1.596, 9.256, 11.593], [0.962, 0.732, 5.427], [3.403, 9.255, 13.556], [6.22, 0.342, 14.806], [2.842, 8.468, 12.208], [9.45, 2.54, 5.675], [2.49, 1.681, 7.164], [6.116, 7.079, 12.107], [7.912, 9.303, 5.952], [5.697, 8.522, 11.324], [6.375, 8.974, 9.92], [9.066, 6.73, 6.666], [6.556, 5.492, 11.746], [4.341, 6.862, 6.962], [4.889, 5.607, 6.057], [6.889, 0.281, 13.343], [9.337, 5.275, 5.984], [9.705, 3.812, 9.215], [4.094, 8.467, 11.186], [0.046, 7.358, 6.996], [2.301, 5.186, 10.59], [9.316, 5.018, 10.208], [7.828, 9.237, 7.586], [9.59, 9.333, 23.087], [6.844, 5.595, 20.399], [3.127, 10.495, 15.365], [0.202, 0.584, 22.807], [6.921, 7.583, 24.178], [5.77, 2.333, 24.617], [4.33, 2.331, 23.098], [2.962, 9.325, 24.56], [8.922, 0.618, 18.735], [0.517, 5.834, 24.623], [8.498, 9.253, 17.669], [5.77, 5.837, 24.617], [9.611, 3.85, 18.973], [1.731, 2.608, 20.12], [6.922, 4.084, 24.183], [2.96, 5.828, 24.571], [8.631, 6.64, 18.593], [0.203, 4.082, 22.811], [9.587, 2.334, 23.09], [2.513, 7.415, 20.469], [2.924, 0.582, 22.612], [5.45, 4.081, 22.801], [2.961, 2.324, 24.576], [0.897, 7.793, 19.618], [9.588, 5.834, 23.086], [0.844, 0.226, 20.013], [0.518, 2.331, 24.627], [6.206, 8.022, 19.648], [3.659, 0.569, 18.824], [6.835, 2.929, 19.51], [9.945, 4.362, 14.818], [4.962, 0.536, 16.258], [8.057, 7.292, 20.334], [6.006, 6.232, 17.306], [2.608, 0.708, 20.511], [5.451, 7.58, 22.792], [4.333, 5.83, 23.097], [2.927, 7.569, 22.611], [8.209, 2.337, 24.555], [4.81, 9.281, 18.923], [3.59, 6.155, 15.397], [4.151, 5.876, 20.999], [1.67, 7.579, 24.196], [1.668, 4.078, 24.203], [8.178, 4.083, 22.598], [5.942, 0.4, 18.062], [3.032, 4.065, 20.528], [8.177, 0.588, 22.598], [6.918, 0.584, 24.181], [1.752, 5.497, 20.255], [10.395, 1.895, 19.351], [8.209, 9.334, 24.548], [8.26, 3.99, 20.421], [4.213, 2.259, 20.865], [8.152, 8.114, 13.348], [2.925, 4.071, 22.619], [0.519, 9.331, 24.624], [4.334, 9.33, 23.089], [9.586, 7.53, 14.46], [1.67, 0.579, 24.199], [0.108, 6.591, 16.717], [0.206, 7.584, 22.802], [5.159, 2.24, 18.867], [5.77, 9.333, 24.61], [8.21, 5.837, 24.55], [3.732, 9.322, 20.783], [8.18, 7.581, 22.595], [1.703, 2.553, 15.551], [4.657, 2.419, 16.828], [5.448, 0.583, 22.796], [5.137, 7.237, 15.926], [5.304, 6.037, 19.234], [9.892, 3.498, 14.033], [6.687, 1.707, 12.592], [3.438, 3.857, 15.25], [4.738, 8.972, 16.832], [4.33, 4.204, 18.95], [8.693, 9.242, 19.91], [0.19, 5.812, 18.752], [6.161, 9.55, 12.476], [1.805, 8.731, 15.031], [8.347, 10.089, 13.457], [8.593, 7.389, 16.59], [9.399, 2.403, 21.046], [0.683, 2.161, 17.462], [1.682, 4.155, 17.074], [9.38, 5.82, 20.981], [6.849, 7.56, 14.884], [2.723, 9.504, 14.706], [9.813, 2.658, 13.252], [8.712, 9.867, 18.767], [1.333, 2.955, 16.71], [3.776, 7.447, 18.842], [1.107, 6.558, 14.925]]}, "structure_after_r2SCAN": {"cell_angstrom": [10.5, 10.5, 30.0], "elements": "O O O O O Si Si O Si Si Si O Si Si O O O Si O Si Si O O Si Si Si O O O O O Si O O O O O O O O Si O O O Si O O O O O O O O Si O O O Si Si O Si Si Si O Si O Si O O O O O Hf O O O Hf O Hf O O O O O O O Hf O O O Hf Hf O O O O Hf O O O O O O Hf Hf O Hf O Hf O O Hf O O Hf Hf O O Hf O Hf O Hf O Hf O Hf O O Hf O Hf O O Hf O O O O O O O Hf Hf C O Dy O O O Dy O O O Dy O O O O O C O C C O Dy", "tags": "1010110000001111001011010011000100110011101000010101110010110100101101102112222212121122122122212121111111122221112221122112111222121212212112111111111111111111111111", "positions_angstrom": [[9.024, 7.435, 11.477], [6.463, 9.793, 5.373], [8.048, 5.314, 12.449], [7.145, 3.904, 5.754], [5.687, 4.186, 11.975], [9.438, 0.885, 9.186], [5.062, 9.721, 6.211], [4.737, 3.018, 6.297], [2.286, 0.317, 6.291], [1.471, 7.931, 7.56], [6.609, 5.971, 8.646], [3.157, 4.156, 8.027], [1.905, 5.444, 12.104], [9.338, 5.865, 11.534], [1.406, 8.322, 9.155], [2.315, 4.596, 13.374], [5.326, 6.929, 8.272], [5.747, 4.28, 6.489], [2.402, 6.963, 12.523], [3.699, 2.698, 7.487], [1.418, 9.704, 10.043], [4.463, 1.777, 11.298], [3.79, 0.089, 5.655], [5.369, 2.593, 12.418], [8.681, 3.822, 6.322], [6.807, 9.943, 8.64], [10.445, 10.369, 9.944], [2.722, 0.189, 9.762], [4.597, 8.189, 6.101], [6.177, 4.528, 8.04], [0.676, 4.201, 8.666], [3.541, 1.599, 9.99], [8.748, 3.639, 7.942], [8.982, 10.395, 5.434], [0.27, 5.556, 12.217], [6.805, 5.721, 10.172], [1.889, 9.407, 7.002], [8.011, 6.479, 7.926], [9.672, 2.327, 9.896], [7.812, 0.588, 9.254], [2.145, 4.121, 9.328], [4.516, 2.015, 8.706], [4.674, 2.65, 13.829], [9.978, 0.842, 7.65], [9.97, 1.032, 6.034], [5.452, 10.163, 7.75], [8.366, 7.775, 5.611], [2.337, 2.688, 10.044], [2.732, 6.909, 7.307], [1.623, 9.262, 11.591], [0.962, 0.732, 5.427], [3.466, 9.194, 13.523], [6.353, 0.345, 14.711], [2.874, 8.454, 12.174], [9.45, 2.54, 5.675], [2.49, 1.681, 7.164], [6.118, 7.069, 12.063], [7.912, 9.303, 5.952], [5.713, 8.514, 11.301], [6.4, 8.951, 9.894], [9.066, 6.73, 6.666], [6.588, 5.496, 11.731], [4.341, 6.862, 6.962], [4.889, 5.607, 6.057], [6.976, 0.285, 13.234], [9.337, 5.275, 5.984], [9.712, 3.786, 9.21], [4.112, 8.458, 11.136], [0.046, 7.358, 6.996], [2.347, 5.194, 10.544], [9.299, 4.976, 10.192], [7.828, 9.237, 7.586], [9.641, 9.237, 22.894], [6.912, 5.517, 20.178], [3.195, 10.493, 15.286], [0.254, 0.487, 22.615], [6.972, 7.486, 23.986], [5.821, 2.237, 24.425], [4.382, 2.235, 22.905], [3.013, 9.228, 24.367], [8.993, 0.547, 18.51], [0.569, 5.737, 24.431], [8.55, 9.189, 17.44], [5.822, 5.74, 24.425], [9.644, 3.771, 18.778], [1.794, 2.521, 19.923], [6.973, 3.987, 23.991], [3.012, 5.732, 24.379], [8.69, 6.592, 18.434], [0.254, 3.985, 22.618], [9.638, 2.237, 22.897], [2.574, 7.33, 20.288], [2.976, 0.485, 22.42], [5.502, 3.985, 22.609], [3.013, 2.227, 24.384], [0.942, 7.721, 19.499], [9.64, 5.737, 22.894], [0.906, 0.143, 19.794], [0.569, 2.234, 24.434], [6.254, 7.941, 19.49], [3.711, 0.47, 18.626], [6.901, 2.842, 19.344], [10.094, 4.395, 14.755], [5.057, 0.492, 16.139], [8.101, 7.224, 20.172], [6.097, 6.181, 17.113], [2.66, 0.619, 20.312], [5.503, 7.483, 22.599], [4.384, 5.733, 22.904], [2.979, 7.473, 22.419], [8.26, 2.241, 24.363], [4.87, 9.19, 18.76], [3.678, 6.123, 15.272], [4.225, 5.784, 20.804], [1.721, 7.482, 24.004], [1.72, 3.982, 24.01], [8.229, 3.987, 22.406], [6.022, 0.331, 17.934], [3.096, 3.977, 20.342], [8.229, 0.491, 22.406], [6.97, 0.488, 23.988], [1.834, 5.41, 20.05], [10.457, 1.821, 19.156], [8.26, 9.238, 24.355], [8.323, 3.908, 20.246], [4.279, 2.17, 20.672], [8.292, 8.125, 13.249], [2.977, 3.975, 22.426], [0.57, 9.235, 24.432], [4.386, 9.233, 22.897], [9.729, 7.518, 14.319], [1.722, 0.483, 24.006], [0.182, 6.555, 16.611], [0.257, 7.488, 22.61], [5.23, 2.16, 18.733], [5.822, 9.237, 24.418], [8.261, 5.741, 24.358], [3.785, 9.232, 20.593], [8.231, 7.485, 22.403], [1.782, 2.531, 15.365], [4.731, 2.365, 16.695], [5.5, 0.487, 22.603], [5.245, 7.204, 15.748], [5.355, 5.953, 19.046], [10.076, 3.491, 14.009], [6.763, 1.708, 12.474], [3.538, 3.827, 15.2], [4.844, 8.912, 16.656], [4.404, 4.129, 18.761], [8.709, 9.174, 19.679], [0.222, 5.728, 18.621], [6.175, 9.566, 12.42], [1.874, 8.71, 15.018], [8.442, 10.109, 13.269], [8.665, 7.303, 16.442], [9.467, 2.309, 20.843], [0.743, 2.118, 17.261], [1.744, 4.119, 16.903], [9.439, 5.729, 20.782], [6.971, 7.532, 14.725], [2.784, 9.48, 14.672], [10.004, 2.618, 13.262], [8.762, 9.8, 18.544], [1.397, 2.916, 16.528], [3.834, 7.367, 18.641], [1.25, 6.529, 14.876]]}, "notes_on_the_results": {"known_limit": "Where our DFT code holds a lanthanide's 4f shell in the core, it uses pslibrary's PAW files with an added f projector. That projector was set by agreement with VASP, so a repeat in VASP isn't wholly independent. "}, "run_times": ["melt and quench of 2 cells with the learned potential PET-MAD, 64 runs (166 atoms): 3,417 to 6,874 s each on 4 vCPUs (AMD EPYC, Intel Xeon).", "r²SCAN relaxation in our DFT code, 124 runs (166 atoms): 164 to 922 s each on 16 vCPUs (AMD EPYC, Intel Xeon).", "HSE06 single point in our DFT code, 4 runs (166 atoms): 474 to 797 s each on 16 vCPUs (AMD EPYC, Intel Xeon)."]}